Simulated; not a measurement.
{"formula": "ZnGa2GeN4", "space_group": "I-42m", "property": "self-trapping of a carrier as a small polaron", "of": {"carrier": "electron"}, "method": {"name": "r²SCAN supercell at one k-point, searched from several distortions in PBEsol, with the carrier's self-interaction avoided by taking its energy from an orbital of the distorted, neutral cell and its forces from a run with a twentieth of it", "program": "VASP 6.6.1, with our DFT code for the permittivities", "known_error": "In 34 cases in oxides and halides, of which only three were free holes, it agreed with measurement on whether a carrier traps itself."}, "notes": ["A starting distortion around a single atom was calculated for Ga, and for no other element.", "The remaining notes are on the crystal's structure and ground state.", "The gap in r²SCAN is typically 20 to 30% too narrow, by our tests."], "values": {"trapping_energy_eV": 0.0}, "structure": {"cell": {"a": 4.524, "c": 8.867}, "sites": [["Zn", "2a", 0, 0, 0], ["Ga", "4d", 0, 0.5, 0.25], ["Ge", "2b", 0, 0, 0.5], ["N", "8i", 0.234, 0.234, 0.3748]], "relaxed_in": "r²SCAN", "starting_structure": "a calculated one from the Alexandria database"}, "ground_state": {"method": "r²SCAN", "program": "our DFT code", "energy_above_hull_meV_per_atom": 6, "magnetic_order": "none"}, "notes_on_the_results": {"notes": ["The supercell has 80 atoms, and its images lie 10.0 Å apart. In that cell, at one mean-value k-point, away from Γ, VASP relaxed two starting distortions with PBEsol, in which none bound the electron, and then the likeliest of them with r²SCAN. In r²SCAN, at that k-point, the undistorted cell's lowest empty orbital is 64% on N, 20% on Ga, 8% on Zn and 8% on Ge, counting only what lies within spheres about the atoms, which would miss much of it if it is s-like.", "No self-trapped electron was found. From the likeliest starting structure it spread too far to count as localised in both functionals, even when the forces that it exerts on the atoms were artificially increased. So the trapping energy is given as 0. A large polaron, wider than the cell, isn't ruled out."]}, "run_times": {"this_property": ["Our DFT code, r²SCAN single point (8 atoms, 5×5×5 k-mesh): 7 s on 4 vCPUs (AMD EPYC).", "Our DFT code, r²SCAN DFPT Γ-point phonons, permittivity and Born charges with their ground state (8 atoms, 147 k-points, further k-points of its own for the field's response): 83 s on 4 vCPUs (Intel Xeon Platinum 8488C)."]}}